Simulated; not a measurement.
{"formula": "HfTa5C6", "space_group": "C2/m", "property": "Bader charges", "method": {"name": "r²SCAN, with Bader's analysis of the density", "program": "our DFT code", "known_error": "In our tests on over 100 crystals, our DFT code's and VASP's mean charges of an element differed by 0.01 e in the median, and by about 0.3 e at most, in perchlorates, where our DFT code's match a calculation with all the electrons."}, "notes": ["A Bader charge is not an oxidation state: in a salt it's usually smaller, and in an alloy it also counts how the atoms share the space.", "Our own script averages the atoms' charges, and gives any maximum of the density on a bond between two like atoms of a non-metal or metalloid to those atoms.", "Electrons between the atoms, as in an electride, count as an atom's unless the density has a maximum there.", "The values leave out spin–orbit coupling."], "values": {"mean_charges_e": {"Hf": 2.03, "Ta": 2.01, "C": -2.01}, "mean_basin_volumes_Å3": {"Hf": 10.4, "Ta": 10.8, "C": 11.8}}, "structure": {"cell": {"a": 5.495, "b": 9.52, "c": 5.496, "beta": 109.46}, "sites": [["Hf", "2a", 0, 0, 0], ["Ta", "2d", 0, 0.5, 0.5], ["Ta", "4g", 0, 0.3332, 0], ["Ta", "4h", 0, 0.1658, 0.5], ["C", "4i", 0.2531, 0, 0.7494], ["C", "8j", 0.2472, 0.3317, 0.7463]], "relaxed_in": "r²SCAN", "starting_structure": "a calculated one from the Alexandria database"}, "ground_state": {"method": "r²SCAN", "program": "our DFT code", "energy_above_hull_meV_per_atom": 0, "magnetic_order": "none"}, "run_times": {"this_property": ["Our DFT code, r²SCAN single point with Bader charges (12 atoms, 9×9×9 k-mesh): 14 s on 16 vCPUs (AMD EPYC)."]}}